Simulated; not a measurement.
{"formula": "NaH2PO4·2H2O", "space_group": "P2_12_12_1", "property": "orbital make-up of the electronic states", "method": {"name": "r²SCAN, with Löwdin's projections of the states", "program": "our DFT code", "known_error": "In our tests on 61 crystals, our DFT code and VASP agreed within 0.05 eV on a centre and 1 point on a share nine times in ten, but another choice of orbitals often changes a share by 10 to 60% of itself, and typically moves a centre by 0.1 eV, or by 0.3 for an early metal's d and 0.7 for a metal's p."}, "notes": ["Our DFT code projects the states on free atoms' orbitals, made orthogonal by Löwdin's method, and our own script averages over energy, so counts and shares are approximate.", "A shell's centre is the mean energy of the middle 80% of its filled states, over all its element's atoms, and its marks are the means around their 10% and 90% points. Its count includes its share of the bonds, so a formally empty shell has one too.", "What a shell has below the lowest energy that is counted, as in the 2s bands of N, O and F, is left out, so its count can be short.", "Energies are from the valence-band top, and states are counted down to −12 eV. A shell may have gaps between its marks, so its centre is a mean and needn't be a level. Weight in a distant band can pull a mark far out, and the centre too.", "The shares of the highest filled and the lowest empty state are means over any states that are degenerate with them. Those within 0.3 eV can differ, since a flatter band nearby can outweigh that state.", "The remaining notes are on the crystal's structure and ground state.", "The gap in r²SCAN is typically 20 to 30% too narrow, by our tests."], "caution": "Some of these results are doubtful; see the notes after them.", "values": {"filled_shells": {"H 1s": {"electrons_per_atom": 0.4, "centre_eV": -6.25, "lower_mark_eV": -8.2, "upper_mark_eV": -3.2}, "P 3p": {"electrons_per_atom": 1.1, "centre_eV": -4.93, "lower_mark_eV": -7.7, "upper_mark_eV": -2.1}, "O 2p": {"electrons_per_atom": 5.0, "centre_eV": -2.63, "lower_mark_eV": -6.9, "upper_mark_eV": -0.4}}, "shares_within_0.3_eV_of_the_valence_band_top_percent": {"O 2p": 98, "the rest": 1}, "shares_within_0.3_eV_of_the_conduction_band_bottom_percent": {"H 1s": 27, "O 2p": 3, "the rest": 70}, "shares_of_the_highest_filled_state_percent": {"O 2p": 99, "the rest": 1}, "shares_of_the_lowest_empty_state_percent": {"H 1s": 26, "O 2p": 2, "the rest": 73}}, "structure": {"cell": {"a": 6.548, "b": 7.183, "c": 11.259}, "sites": [["Na", "4a", 0.2175, 0.1091, 0.4216], ["H", "4a", 0.0143, 0.4347, 0.3766], ["H", "4a", 0.0159, 0.0959, 0.6518], ["H", "4a", 0.0936, 0.4713, 0.5039], ["H", "4a", 0.1244, 0.6495, 0.2556], ["H", "4a", 0.1427, 0.4709, 0.1802], ["H", "4a", 0.2252, 0.2654, 0.9669], ["P", "4a", 0.0419, 0.7839, 0.6517], ["O", "4a", 0.0236, 0.3785, 0.4554], ["O", "4a", 0.0452, 0.5453, 0.2264], ["O", "4a", 0.0528, 0.7741, 0.7847], ["O", "4a", 0.0687, 0.9872, 0.6022], ["O", "4a", 0.1823, 0.2204, 0.8846], ["O", "4a", 0.1977, 0.6653, 0.5861]], "relaxed_in": "r²SCAN", "starting_structure": "a measured one from the Crystallography Open Database"}, "ground_state": {"method": "r²SCAN", "program": "our DFT code", "energy_above_hull_meV_per_atom": 0, "magnetic_order": "none"}, "notes_on_the_results": {"notes": ["The rest of the states lies in shells that aren't named, such as most elements' outer s, or in no orbital, as between the atoms. At the conduction-band bottom it is so large that the named shells are a poor description. Most metals' empty p shells aren't projected on, so their neighbours' counts and shares take in part of that weight."]}, "run_times": {"this_property": ["Our DFT code, r²SCAN single point with density of states (56 atoms, 48 k-points, 360-point k-mesh for the density of states): 1.9 min on 16 vCPUs (AMD EPYC)."]}}